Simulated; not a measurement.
{"step": "CO2* → CO* + O*", "face": "NiAl(100)", "about": "Part of a network of reactions for the thermal atomic layer deposition of NiAl on itself. The slab was cut from the crystal at rev-vdW-DF2's lattice (a = 2.881 Å), and is 8.6 Å thick, with its lowest 57% of atoms held and Al outermost. In rev-vdW-DF2 its surface energy is 26% above that of the lowest face that was tried, (110), at chemical potentials midway between those of the film's equilibria with its two neighbouring solids. In rev-vdW-DF2's tests of this slab with Cl, CO and an adatom, a finer k-mesh than the energies' moved an energy of adsorption by up to 0.02 eV (1.4%), a wider cell (where the site was the same) by 0.007 eV (0.4%), and more held layers by 0.03 eV (1.9%), where the percentages are of those energies' mean size.", "method": "Plane-wave PAW DFT in our DFT code. rev-vdW-DF2 made the structures and vibrations, from starts that learned potentials proposed, and r²SCAN+rVV10, optB88-vdW and RPBE are single points on those structures. optB88-vdW is close kin to rev-vdW-DF2, so their agreement shows little, and RPBE has no dispersion, so it binds large fragments too weakly. A star marks what is adsorbed. Each fragment is alone in its cell on a clean face, where a film that grows is crowded and rough. Energies are electronic, with no zero-point energy unless they say so. The slab is Al48Ni36, with its lowest 48 atoms held, in a cell of 1.00 nm² by 25 Å, with a dipole correction. Its k-mesh is 2×2 shifted for structures and 3×3 shifted for energies, which are extrapolated from a Gaussian smearing of 0.2 eV. Each energy had a search for lower electronic states. rev-vdW-DF2's also tested for a magnet, and the other methods have spin only where it found one. Wavenumbers are with the slab held still, so by the reduced mass the stretch of a bond to one of its atoms is too low, by up to about half where that atom is much the lighter. Reactants and products are each at their lowest found, and apart, from runs that aren't among those timed here. Free molecules and solids were relaxed in rev-vdW-DF2 too, in cells and meshes of their own, and each method has one cutoff for them and the slab. Atoms count as bonded within 1.22 times the sum of their covalent radii plus 0.1 Å, and hollows of different stacking aren't told apart.", "search": "The learned potential PET-MAD began 18 scans and 40 guesses with the bonds half made, and refined the lowest, which it also tried at 24 other places. Another learned potential climbed from 32 copies of the lowest tops. DFT tried 2 of the lowest paths, and a lower one may exist. Moves between sites and conformers are taken to be faster than the step. One calculator jumped between all these structures, which is the likely cause of any warning on its trajectory's energy.", "known_errors": ["Against 15 barriers of small molecules on Ru, Rh, Ir and NiAl, derived from measurements (three are those of functionals that match molecular beams, one of them RPBE), the mean absolute error was 0.41 eV (46% of the mean size) in rev-vdW-DF2, 0.50 (55%) in r²SCAN+rVV10, 0.35 (39%) in optB88-vdW and 0.16 (18%) in RPBE. On average rev-vdW-DF2 put the 7 from the gas 0.56 eV (77%) too low, the 5 splittings on the surface 0.29 eV (31%) too low and the 3 recombinations 0.28 eV (22%) too high. In rev-vdW-DF2, 29 differences between them of over 0.2 eV (0.87 on average) were 58% off, and 86% had the right sign. So rev-vdW-DF2 missed our pass mark (0.2 eV and 25%, with differences under 50% off and 85% right in sign). RPBE met it. Trends between faces are barely tested. No measured case had a halogen, a precursor or a large ligand, or was on Mo or a silicide.", "A random 162 steps were searched again on PET-MAD alone, about three times as hard and from another seed. In rev-vdW-DF2 its top was over 0.1 eV lower (about 14% of a typical barrier) in 24, and that much higher in 11. Only 10 of the lower ones were converged saddles that lead to the products, and those were at most 0.5 eV lower.", "As a test of the program alone, VASP made r²SCAN+rVV10 single points on the same structures for 1099 steps of smaller fragments without spin. Its barriers differed from our DFT code's by a mean 0.004 eV (0.6% of their mean size), and by at most 0.03."], "outcome": "The top is a saddle that was converged on DFT's forces, with a negative curvature along its mode. DFT relaxations from its two sides gave the structures before and after it. Those could stop at 0.05 eV/Å, so either may be a shelf and no true minimum.", "top_above_the_reactants_eV": {"rev-vdW-DF2": 0.65, "r²SCAN+rVV10": 0.73, "optB88-vdW": 0.56, "RPBE": 0.68, "range": "0.17 eV, 26% of their mean size (0.17 eV without RPBE)"}, "top_above_the_free_molecule_eV": {"rev-vdW-DF2": -1.47, "r²SCAN+rVV10": -1.67, "optB88-vdW": -1.66, "RPBE": -0.64, "range": "1.03 eV, 76% of their mean size (0.20 eV without RPBE)", "signs": "agree"}, "reaction_energy_eV": {"rev-vdW-DF2": -0.75, "r²SCAN+rVV10": -0.74, "optB88-vdW": -0.88, "RPBE": -0.57, "range": "0.31 eV, 42% of their mean size (0.14 eV without RPBE)", "signs": "agree"}, "rates": {"about": "By transition-state theory, at kT/h over the highest in free energy of the top and the two sides, with no tunnelling, diffusion or count of equivalent paths. Where two fragments meet, a constant is per site, and is to be multiplied by both coverages. The adsorbate's atoms vibrate harmonically on a rigid slab, with imaginary modes and those under 50 cm⁻¹ raised to that, which understates the entropy of what is loosely bound.", "°C": [200, 300, 400], "forward": {"rev-vdW-DF2_zero_point_change_to_the_top_eV": -0.07, "rev-vdW-DF2_prefactor_over_the_top_at_300_°C_per_s": "1.2e+13", "log10_rate_constant_per_s": {"rev-vdW-DF2": [6.8, 7.9, 8.7], "r²SCAN+rVV10": [5.9, 7.2, 8.2], "optB88-vdW": [7.7, 8.7, 9.4], "RPBE": [6.5, 7.7, 8.5], "range": [1.8, 1.5, 1.2], "range_without_RPBE": [1.8, 1.5, 1.2]}}, "backward": {"rev-vdW-DF2_zero_point_change_to_the_top_eV": -0.02, "rev-vdW-DF2_prefactor_over_the_top_at_300_°C_per_s": "1.6e+13", "log10_rate_constant_per_s": {"rev-vdW-DF2": [-1.6, 1.0, 2.9], "r²SCAN+rVV10": [-2.3, 0.5, 2.4], "optB88-vdW": [-2.1, 0.7, 2.6], "RPBE": [0.0, 2.4, 4.0], "range": [2.3, 1.9, 1.6], "range_without_RPBE": [0.7, 0.5, 0.5]}}, "from_the_gas": {"about": "Of an ideal gas that is trapped at every collision, and then either leaves or takes this step, on 15 sites a nm².", "collisions_per_site_and_s_at_10_Pa": [12000.0, 11000.0, 10000.0], "log10_chance_per_collision": {"rev-vdW-DF2": [0.0, 0.0, 0.0], "r²SCAN+rVV10": [0.0, 0.0, 0.0], "optB88-vdW": [0.0, 0.0, 0.0], "RPBE": [0.0, 0.0, 0.0], "range": [0.0, 0.0, 0.0], "range_without_RPBE": [0.0, 0.0, 0.0]}}}, "in_rev-vdW-DF2": {"apart": {"CO2*": "O to 1 Al (×2); C to 3 Al", "CO*": "C to 4 Al and 1 Ni; O to 2 Al", "O*": "O to 2 Al"}, "along_the_path": {"before": {"eV_against_the_top_on_the_structures_mesh": -0.64, "parting_O1–C2_Å": 1.31, "bonded": "O to 1 Al (×2); C to 3 Al"}, "top": {"eV_against_the_top_on_the_structures_mesh": 0.0, "parting_O1–C2_Å": 2.17, "bonded": "O to 2 Al; C to 2 Al; O to 1 Al"}, "after": {"eV_against_the_top_on_the_structures_mesh": -1.29, "parting_O1–C2_Å": 4.39, "bonded": "O to 2 Al (×2); C to 4 Al and 1 Ni"}}, "at_the_top": {"bonds_to_the_slab_Å": {"O1–Al(s)": [1.79, 1.81], "C2–Al(s)": [2.01, 2.27], "O3–Al(s)": [2.01]}, "own_bonds_Å": {"C2–O3": 1.23}, "bader_charge_e": -2.52, "bader_charges_e": {"O1": -1.52, "C2": 0.26, "O3": -1.26}, "work_function_eV": {"clean": 4.22, "with_it": 4.43}, "largest_move_of_a_slab_atom_Å": 0.2, "wavenumbers_cm-1": "168i 170 210 275 303 357 472 536 1499", "structure_Å": "O1 0.00 0.00 1.24; C2 -1.86 1.09 1.45; O3 -1.48 2.18 1.89; Al(s) -0.49 -1.25 0.05; Al(s) 0.98 0.97 0.07; Al(s) -2.98 0.33 -0.03; Al(s) -1.41 2.75 -0.04"}}, "notes": ["No barrier was sought between the gas and its adsorbed state."], "run_times": ["a search for a fragment's poses with the learned potential PET-MAD (87 atoms): 588 s on 16 vCPUs (AMD EPYC).", "a search for a step's saddles with the learned potential PET-MAD (87 atoms): 443 s on 16 vCPUs (AMD EPYC).", "rev-vdW-DF2 search for a saddle and its ends in our DFT code, with the learned potential PET-MAD choosing the steps, 2 runs (87 atoms): 392 to 437 s each on 16 vCPUs (AMD EPYC).", "rev-vdW-DF2 relaxation of a slab in our DFT code (84 atoms): 53 s on 16 vCPUs (Intel Xeon).", "rev-vdW-DF2 single point on a slab in our DFT code, with a search for lower electronic states, 3 runs (84 to 87 atoms): 25 to 516 s each on 16 vCPUs (AMD EPYC, Intel Xeon).", "r²SCAN+rVV10 single point on a slab in our DFT code, with a search for lower electronic states, 2 runs (84 to 87 atoms): 174 to 214 s each on 16 vCPUs (Intel Xeon).", "optB88-vdW single point on a slab in our DFT code, with a search for lower electronic states, 2 runs (84 to 87 atoms): 37 to 39 s each on 16 vCPUs (AMD EPYC).", "RPBE single point on a slab in our DFT code, with a search for lower electronic states, 2 runs (84 to 87 atoms): 58 to 60 s each on 16 vCPUs (Intel Xeon).", "searches for saddles and their ends with a learned potential, and not DFT (87 atoms): 21 s on one shared H100.", "rev-vdW-DF2 force constants of an adsorbate by finite differences in our DFT code (87 atoms): 186 s on 16 vCPUs (AMD EPYC)."]}